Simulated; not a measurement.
{"reaction": "[Sb(OH)₆]⁻ + C₆H₈O₇ ⇌ [Sb(C₆H₅O₇)(OH)₃]⁻ + 3 H₂O", "what": "Exchange of hydroxide, oxide or water for C₆H₈O₇, to give Sb(V) with 1 × citrate, at a net charge of −1", "ligand": {"name": "citrate", "as_a_neutral_molecule": "C₆H₈O₇", "SMILES_without_its_movable_protons,_and_with_its_donors_numbered": "[O-:1]C(CC([O-:4])=[O:5])(CC([O-:6])=[O:7])C([O-:2])=[O:3]"}, "about": "An equilibrium in water at 25 °C and infinite dilution, of the sort that decides what wet etches, cleans and polishes dissolve and keep in solution. A complex here has one central atom, and is given in its lowest form found, with whatever number of bound waters that has. Ions and ligands are crossed to fill series, so many of these species would really precipitate, polymerise or react further, or form too slowly to be seen, and none of that is considered.", "series": ["Exchange of hydroxide, oxide or water for C₆H₈O₇, to give M(V) with 1 × citrate, at a net charge of −1", "Exchange of hydroxide, oxide or water for L, with a charge of 0, to give Sb(V) with 1 × L, at a net charge of −1", "Exchange of hydroxide, oxide or water for C₆H₈O₇, to give Sb(V) with n × citrate, at a net charge of −1", "Exchange of hydroxide, oxide or water for C₆H₈O₇, to give Sb(V) with 1 × citrate, at a net charge of q"], "method": {"solvent": "There are two models of the water, both inside a continuum. The fuller one gives each solute 12 explicit outer waters, beyond any that are bound to its centre. The other has no outer waters. The continuum has no hydrogen bonds, and hydrates small or highly charged ions too weakly, so without outer waters a reaction that neutralises charge is often too favourable by many powers of ten.", "structures": "The learned potential OrbMol-v2, with a cheap continuum and corrections from DFT, searched the number of bound waters, the donors, the protons' places, the shape and the conformation. The lowest forms were then relaxed in B3LYP-D4 by PySCF, in C-PCM water with SMD's radii, with def2-SVP on H to F, def2-TZVP on heavier atoms (less the main groups' f functions), and diffuse functions on N, chalcogens and halogens. They were ranked by their free energy in ωB97M-V, the main method, less 8 kJ/mol for each bound water, which is our estimate of its gain from outer waters. The lowest was given outer waters, as were any close second and any likely form with one or two more bound waters, which may last only among outer ones. The lowest of those was then taken, by that method and the potential's vibrations, or by DFT's own where those were in doubt. It's used in every method. The model with no outer waters uses the form from which that cluster was begun, which needn't be its own lowest. Except under its clusters, a species is described below as it is with no outer waters.", "outer_waters": "The learned potential searched about 250 arrangements of the outer waters on that form, and B3LYP-D4 relaxed the whole of the likeliest cluster in which the solute keeps its protons and ligands. Its vibrations are from one-sided differences of DFT's forces, less the potential's estimate of their anharmonic error. A solute X has the chemical potential of X(H₂O)₁₂, less that of (H₂O)₁₂ at a twelfth of the liquid's concentration. One minimum so stands for the liquid's many arrangements. Bound waters may come off as it relaxes, which leaves more than 12 outer ones, and those further ones are subtracted at water's own chemical potential. The solute's conformation isn't searched again among the waters, so it may keep an inner hydrogen bond that they would really open. A free ligand, or an ion with only water's ligands, usually has the mean of two or three independent searches. Any CCSD(T) value with outer waters is ωB97M-V's, plus what CCSD(T) changes in the reaction without them, in which each proton is for this counted as H₃O⁺ less H₂O. There is none if a species has another form among the waters.", "free_energies": "All methods share the terms for nuclear motion: a rigid rotor with B3LYP-D4's unscaled harmonic vibrations, from differences of its forces, with Grimme's free-rotor entropy for modes under about 100 cm⁻¹. Small imaginary wavenumbers, which waters' nearly free turns often give, count as real. The terms include the spin's multiplicity and the symmetry number, which for a complex and its clusters is that of its donors on the nearest ideal polyhedron, halved if it's chiral and its ligand isn't. A linear complex has the whole molecule's, if that is larger. Other forms, conformers and orbital degeneracy aren't counted. Solutes are at 1 mol/L, and water is the pure liquid.", "open_forms": "Where one of the free ligand's lowest forms was closed by a hydrogen bond from an acidic OH, its open conformers were searched too, and the lowest was also given outer waters, unless it lay far higher.", "energies": "Final energies are single points by PySCF, in the def2-TZVPD basis with density fitting, in SMD's continuum of water at 25 °C, with SMD18's radii for Br and I and at least 2 Å for each metal. Elements past Kr have def2's scalar-relativistic core potentials, and there is no other relativity, no spin–orbit coupling and no counterpoise correction. The second continuum is C-PCM, with 1.2 times the van der Waals radii (1.32 Å for H, and at least 2.4 Å for metals) and no surface tensions. The values in a vacuum are on the same structures. There most ions with two or more negative charges don't bind their last electrons, which only the basis holds in.", "water": "With outer waters, a water molecule's chemical potential is the step from (H₂O)₁₂ to (H₂O)₁₃, by the means of about 16 searches of each. Without them, it's that of one molecule in the continuum, at 55.34 mol/L.", "properties": "Charges, spins and Wiberg's bond orders are of ωB97M-V's orbitals in SMD, in intrinsic atomic orbitals that are built on the free atoms' Hartree–Fock orbitals. The frontier levels are that calculation's too, where the lowest empty one is often a diffuse state, and the dipole is about the centre of mass.", "tests": "Of 464 species that were searched again with twice the starts, 13 came out over 14 kJ/mol lower with outer waters, which is 2.5 powers of ten in a constant, and 13 as much higher. The largest fall was 25 kJ/mol. Of 925 searches of outer waters on ions that had several, 1 ended over 25 kJ/mol above their middle one, or the lower of two. Such a stray is left out, but wouldn't be noticed in a complex with a ligand, which nearly always has only one. In 189 reactions with no outer waters, ωB97M-V/def2-QZVPPD was 2.9 kJ/mol from the main method on average (4.2% of their free energies' mean size). In 189 reactions with no outer waters, ωB97M-V by Psi4 was 0.9 kJ/mol from the main method on average (1.3% of their free energies' mean size).", "runs": "The runs below include those on rival forms, whose warnings needn't apply to the forms that are used."}, "results": [{"model": "with 12 outer waters", "equation": "[Sb(OH)₆]⁻ + C₆H₈O₇ ⇌ [Sb(C₆H₅O₇)(OH)₃]⁻ + 3 H₂O", "known_error": "We found too few measured constants of this sort to check it. As a rough guide, this is the check of our binding constants. Against 553 binding constants that were measured, or follow from measured constants, ωB97M-V's values with 12 outer waters were 2.5 powers of ten off on average (50% of their mean size), with a mean error of +1.8.", "scatter": "Independent searches of one solute's outer waters scatter by about 6 kJ/mol, which here is a standard deviation of about 1.3 in the value.", "log₁₀ K of exchange": {"ωB97M-V": 6.8, "PBE0-D3(BJ)": 9.2, "r²SCAN-D4": 5.7}, "agreement": "The 3 methods agree in sign, and span 3.5, or 51% of ωB97M-V's value. They share the structures and the model of the water, whose errors aren't in that spread."}, {"model": "with no outer waters", "equation": "[Sb(OH)₆]⁻ + C₆H₈O₇ ⇌ [Sb(C₆H₅O₇)(OH)₃]⁻ + 3 H₂O", "known_error": "We found too few measured constants of this sort to check it. As a rough guide, this is the check of our binding constants. Against 553 binding constants that were measured, or follow from measured constants, ωB97M-V's values with no outer waters were 9.3 powers of ten off on average (185% of their mean size), with a mean error of +9.3.", "log₁₀ K of exchange": {"ωB97M-V": 10.9, "PBE0-D3(BJ)": 12.8, "r²SCAN-D4": 11.3, "LC-ωPBE-D3(BJ)": 12.9}, "agreement": "The 4 methods agree in sign, and span 2.0, or 18% of ωB97M-V's value. They share the structures and the model of the water, whose errors aren't in that spread.", "in_another_continuum": {"ωB97M-V in C-PCM": 12.1}}], "free_energy's_parts_kJ_per_mol": {"ωB97M-V energy in a vacuum": -61.5, "ωB97M-V SMD solvation": 41.8, "B3LYP-D4 nuclear motion, with spin and symmetry": -42.3, "total with no outer waters": -62.0, "ωB97M-V change to the model with outer waters": 23.0, "total with 12 outer waters": -39.0}, "species": [{"species": "[Sb(OH)₆]⁻", "spin": "singlet", "coordination_number": 6, "shape": "octahedral", "bonds_to_the_centre": [{"donor": "OH", "B3LYP-D4_lengths_Å": [2.013, 2.02, 2.02, 2.02, 2.021, 2.027], "ωB97M-V_bond_orders": [0.57, 0.56, 0.56, 0.56, 0.56, 0.56]}], "ωB97M-V_charges_e": {"Sb": 2.39, "OH, on average": -0.56}, "most_positive_proton": {"on": "O", "ωB97M-V_charge_e": 0.393, "B3LYP-D4_bond_length_Å": 0.97}, "ωB97M-V_levels_eV": {"highest filled": -10.612, "lowest empty": 0.404}, "ωB97M-V_dipole_D": 3.66, "ωB97M-V_SMD_solvation_energy_kJ_per_mol": -309.4, "B3LYP-D4_zero_point_energy_kJ_per_mol": 206.2, "B3LYP-D4_symmetric_stretch_of_the_bonds_to_the_centre_cm⁻¹": 555, "symmetry_number": 24, "searched": {"relaxations by the learned potential": 264, "constitutions ranked by DFT": 6, "forms that DFT began to relax": 5}, "its_clusters_with_outer_waters": [{"hydrogen_bonds_given_to_the_outer_waters": 6, "hydrogen_bonds_taken_from_them": 9, "ωB97M-V_charge_on_them_e": -0.35, "B3LYP-D4_bonds_to_the_centre_Å": {"OH": [2.006, 2.013, 2.022, 2.024, 2.035, 2.04]}, "ωB97M-V_chemical_potential_less_that_with_no_outer_waters_kJ_per_mol": 4.0}, {"hydrogen_bonds_given_to_the_outer_waters": 6, "hydrogen_bonds_taken_from_them": 9, "ωB97M-V_charge_on_them_e": -0.33, "B3LYP-D4_bonds_to_the_centre_Å": {"OH": [2.011, 2.015, 2.018, 2.019, 2.023, 2.037]}, "ωB97M-V_chemical_potential_less_that_with_no_outer_waters_kJ_per_mol": 5.3}, {"hydrogen_bonds_given_to_the_outer_waters": 6, "hydrogen_bonds_taken_from_them": 8, "ωB97M-V_charge_on_them_e": -0.3, "B3LYP-D4_bonds_to_the_centre_Å": {"OH": [2.009, 2.017, 2.018, 2.019, 2.029, 2.043]}, "ωB97M-V_chemical_potential_less_that_with_no_outer_waters_kJ_per_mol": 5.3}]}, {"species": "C₆H₈O₇", "spin": "singlet", "the_ligands'_movable_protons_are_on": {"alcohol O": 1, "carboxyl O (like atom 4)": 2, "carboxyl O (like atom 2)": 1}, "most_positive_proton": {"on": "O", "ωB97M-V_charge_e": 0.437, "B3LYP-D4_bond_length_Å": 0.977}, "ωB97M-V_most_negative_donor's_charge_e": -0.63, "ωB97M-V_levels_eV": {"highest filled": -10.718, "lowest empty": 0.805}, "ωB97M-V_dipole_D": 6.27, "ωB97M-V_SMD_solvation_energy_kJ_per_mol": -93.7, "B3LYP-D4_zero_point_energy_kJ_per_mol": 398.0, "symmetry_number": 1, "searched": {"relaxations by the learned potential": 528, "constitutions ranked by DFT": 5, "forms that DFT began to relax": 12}, "other_forms": [{"form": "C₆H₈O₇", "spin": "singlet", "the_ligands'_movable_protons_are_on": {"alcohol O": 1, "carboxyl O (like atom 4)": 2, "carboxyl O (like atom 2)": 1}, "conformation": "closed by a hydrogen bond from an acidic OH to another of its oxygens", "free_energy_above_it_with_no_outer_waters_kJ_per_mol": {"ωB97M-V": 4.2, "PBE0-D3(BJ)": 1.1, "r²SCAN-D4": 2.1, "LC-ωPBE-D3(BJ)": 2.2}}], "forms_compared_with_outer_waters": {"about": "Each is from its own search, and as DFT left it. Their free energies are by ωB97M-V and the learned potential's vibrations, and are unsure by about 10 kJ/mol. ", "forms": [{"form": "C₆H₈O₇", "spin": "singlet", "the_ligands'_movable_protons_are_on": {"alcohol O": 1, "carboxyl O (like atom 4)": 2, "carboxyl O (like atom 2)": 1}, "free_energy_kJ_per_mol": 0}, {"form": "C₆H₈O₇", "spin": "singlet", "the_ligands'_movable_protons_are_on": {"alcohol O": 1, "carboxyl O (like atom 4)": 2, "carboxyl O (like atom 2)": 1}, "conformation": "closed by a hydrogen bond from an acidic OH to another of its oxygens", "free_energy_kJ_per_mol": 3}]}, "its_clusters_with_outer_waters": [{"hydrogen_bonds_given_to_the_outer_waters": 3, "hydrogen_bonds_taken_from_them": 6, "ωB97M-V_charge_on_them_e": 0.13, "ωB97M-V_chemical_potential_less_that_with_no_outer_waters_kJ_per_mol": -11.0}, {"hydrogen_bonds_given_to_the_outer_waters": 3, "hydrogen_bonds_taken_from_them": 5, "ωB97M-V_charge_on_them_e": 0.15, "ωB97M-V_chemical_potential_less_that_with_no_outer_waters_kJ_per_mol": -15.3}, {"hydrogen_bonds_given_to_the_outer_waters": 3, "hydrogen_bonds_taken_from_them": 6, "ωB97M-V_charge_on_them_e": 0.14, "ωB97M-V_chemical_potential_less_that_with_no_outer_waters_kJ_per_mol": -0.6}]}, {"species": "[Sb(C₆H₅O₇)(OH)₃]⁻", "spin": "singlet", "coordination_number": 6, "shape": "octahedral", "opposite_each_other": ["OH and alcohol O of C₆H₅O₇", "OH and carboxyl O (like atom 2) of C₆H₅O₇", "OH and carboxyl O (like atom 4) of C₆H₅O₇"], "bonds_to_the_centre": [{"donor": "alcohol O of C₆H₅O₇", "B3LYP-D4_lengths_Å": [2.0], "ωB97M-V_bond_orders": [0.56]}, {"donor": "carboxyl O (like atom 4) of C₆H₅O₇", "B3LYP-D4_lengths_Å": [2.093], "ωB97M-V_bond_orders": [0.43]}, {"donor": "carboxyl O (like atom 2) of C₆H₅O₇", "B3LYP-D4_lengths_Å": [2.127], "ωB97M-V_bond_orders": [0.39]}, {"donor": "OH", "B3LYP-D4_lengths_Å": [1.975, 1.975, 1.982], "ωB97M-V_bond_orders": [0.64, 0.64, 0.63]}], "ωB97M-V_charges_e": {"Sb": 2.4, "C₆H₅O₇": -1.89, "OH, on average": -0.5}, "the_ligands'_movable_protons_are_on": {"carboxyl O (like atom 4)": 1}, "most_positive_proton": {"on": "O", "ωB97M-V_charge_e": 0.411, "B3LYP-D4_bond_length_Å": 0.973}, "ωB97M-V_levels_eV": {"highest filled": -10.246, "lowest empty": 0.222}, "ωB97M-V_dipole_D": 11.62, "ωB97M-V_SMD_solvation_energy_kJ_per_mol": -268.8, "B3LYP-D4_zero_point_energy_kJ_per_mol": 416.9, "symmetry_number": 0.5, "searched": {"relaxations by the learned potential": 308, "constitutions ranked by DFT": 25, "forms that DFT began to relax": 9}, "B3LYP-D4_harmonic_wavenumbers_cm⁻¹": "56 61 78 107 114 136 156 161 175 178 198 207 213 221 226 238 248 256 278 311 335 376 389 452 504 549 572 576 581 587 616 645 702 719 756 821 863 894 922 936 944 944 951 960 965 1074 1121 1151 1214 1272 1311 1317 1332 1354 1381 1394 1415 1474 1664 1681 1746 2949 3063 3068 3127 3154 3754 3755 3758", "B3LYP-D4_atoms_Å": "Sb 0.000 0.000 0.000; O 0.181 1.706 -1.028; C 1.329 2.435 -0.632; C 1.653 3.379 -1.810; C 2.614 4.536 -1.576; O 2.336 5.677 -1.914; O 3.792 4.271 -1.038; C 1.023 3.224 0.658; C 0.469 2.449 1.846; O 0.100 1.196 1.715; O 0.360 3.012 2.932; C 2.481 1.429 -0.362; O 2.113 0.230 -0.063; O 3.667 1.774 -0.401; H 0.702 3.817 -2.137; H 2.054 2.780 -2.644; H 0.267 3.987 0.409; H 1.915 3.761 1.014; O -1.958 0.084 0.246; O -0.007 -1.007 -1.708; O 0.405 -1.549 1.156; H 3.864 3.295 -0.785; H -2.398 -0.481 -0.414; H -0.137 -1.955 -1.538; H -0.423 -1.916 1.512", "its_clusters_with_outer_waters": [{"hydrogen_bonds_given_to_the_outer_waters": 3, "hydrogen_bonds_taken_from_them": 8, "ωB97M-V_charge_on_them_e": -0.2, "B3LYP-D4_bonds_to_the_centre_Å": {"alcohol O of C₆H₅O₇": [2.016], "carboxyl O (like atom 4) of C₆H₅O₇": [2.102], "carboxyl O (like atom 2) of C₆H₅O₇": [2.135], "OH": [1.963, 1.964, 1.967]}, "ωB97M-V_chemical_potential_less_that_with_no_outer_waters_kJ_per_mol": -8.2}], "the_first_cluster's_B3LYP-D4_atoms_Å": "Sb 0.000 0.000 0.000; O -0.016 1.803 -0.901; C 1.062 2.626 -0.483; C 1.248 3.669 -1.608; C 2.099 4.899 -1.333; O 1.692 6.026 -1.573; O 3.325 4.722 -0.868; C 0.716 3.294 0.864; C 0.217 2.389 1.976; O -0.027 1.130 1.772; O 0.031 2.871 3.103; C 2.313 1.729 -0.311; O 2.076 0.490 -0.068; O 3.460 2.191 -0.383; H 0.249 4.029 -1.877; H 1.673 3.161 -2.489; H -0.084 4.029 0.686; H 1.576 3.853 1.262; O -1.944 -0.144 0.233; O 0.197 -0.877 -1.749; O 0.531 -1.536 1.100; H 3.503 3.745 -0.687; H -2.389 -0.680 -0.478; H -0.175 -1.807 -1.789; H 0.186 -1.459 2.037; O -3.159 -1.569 -1.738; H -4.126 -1.591 -1.797; H -2.838 -1.023 -2.507; O -0.451 -1.513 3.596; H 0.104 -2.033 4.196; H -0.573 -0.639 4.047; O -3.414 1.863 1.324; H -4.344 1.591 1.317; H -2.914 1.081 0.983; O -1.868 -0.091 -3.575; H -1.078 -0.145 -2.999; H -2.210 0.833 -3.496; O -0.819 0.893 4.872; H -0.553 1.620 4.260; H -1.761 1.046 5.046; O -0.166 -4.118 0.543; H 0.086 -3.187 0.763; H -0.887 -4.332 1.155; O 0.546 5.571 3.591; H 0.285 5.724 4.511; H 0.357 4.619 3.434; O -0.968 -3.278 -1.941; H -0.765 -3.686 -1.065; H -1.866 -2.895 -1.848; O -3.001 2.417 -3.405; H -2.885 2.729 -2.470; H -3.958 2.322 -3.525; O 1.992 0.226 -3.503; H 1.923 -0.273 -4.331; H 1.359 -0.213 -2.886; O 4.579 0.428 -2.493; H 3.670 0.326 -2.858; H 4.449 0.999 -1.715; O -2.401 3.226 -0.888; H -2.898 2.842 -0.130; H -1.551 2.733 -0.873"}], "run_times": ["a search by a learned potential (OrbMol-v2, with a cheap continuum), with single points by B3LYP-D4 in C-PCM water in PySCF, 2 runs (3 to 13 atoms): 18 to 80 s each on 8 vCPUs (AMD EPYC).", "relaxation of the likeliest forms by B3LYP-D4 in C-PCM water, in PySCF, 3 runs (13 to 21 atoms): 206 to 549 s each on 8 vCPUs (AMD EPYC).", "a search by a learned potential (OrbMol-v2, with a cheap continuum), with single points and forces by B3LYP-D4 in C-PCM water in PySCF (13 atoms): 68 s on 8 vCPUs (Intel Xeon).", "relaxation of the likeliest forms by B3LYP-D4 in C-PCM water, in PySCF (3 atoms): 17 s on 4 vCPUs (AMD EPYC).", "vibrations by B3LYP-D4 in C-PCM water, in PySCF (3 atoms): 5 s on 4 vCPUs (AMD EPYC).", "def2-TZVPD single points in PySCF, in four functionals in SMD water, and in ωB97M-V also in C-PCM and a vacuum, 12 runs (3 to 21 atoms): 11 to 1,113 s each on 4 vCPUs (AMD EPYC, Intel Xeon).", "vibrations by B3LYP-D4 in C-PCM water, in PySCF, 4 runs (13 to 25 atoms): 135 to 1,262 s each on 16 vCPUs (AMD EPYC, Intel Xeon).", "a search of outer waters by a learned potential (OrbMol-v2, with a cheap continuum), 10 runs (49 to 61 atoms): 685 to 1,247 s each on 32 vCPUs (AMD EPYC, Intel Xeon).", "relaxation with outer waters by B3LYP-D4 in C-PCM water, in PySCF, 9 runs (49 to 57 atoms): 474 to 1,266 s each on 16 vCPUs (AMD EPYC, Intel Xeon).", "vibrations with outer waters by B3LYP-D4 in C-PCM water, in PySCF, 19 runs (49 to 61 atoms): 1,158 to 4,621 s each on 32 vCPUs (AMD EPYC, Intel Xeon).", "def2-TZVPD single points in PySCF, in three functionals in SMD water, 3 runs (49 atoms): 741 to 889 s each on 16 vCPUs (AMD EPYC, Intel Xeon).", "a search by a learned potential (OrbMol-v2, with a cheap continuum), with single points by B3LYP-D4 in C-PCM water in PySCF (21 atoms): 308 s on 16 vCPUs (AMD EPYC).", "a search by a learned potential (OrbMol-v2, with a cheap continuum), with single points and forces by B3LYP-D4 in C-PCM water in PySCF, 2 runs (21 to 31 atoms): 368 to 1,247 s each on 16 vCPUs (AMD EPYC).", "def2-TZVPD single points in PySCF, in three functionals in SMD water, 7 runs (57 to 61 atoms): 830 to 1,464 s each on 32 vCPUs (AMD EPYC, Intel Xeon).", "relaxation of the likeliest forms by B3LYP-D4 in C-PCM water, in PySCF (28 atoms): 1,031 s on 16 vCPUs (Intel Xeon).", "def2-TZVPD single points in PySCF, in four functionals in SMD water, and in ωB97M-V also in C-PCM and a vacuum, 4 runs (25 to 28 atoms): 865 to 1,378 s each on 8 vCPUs (AMD EPYC).", "relaxation with outer waters by B3LYP-D4 in C-PCM water, in PySCF (61 atoms): 1,779 s on 32 vCPUs (Intel Xeon)."]}